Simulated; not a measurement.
{"formula": "AlF3", "space_group": "Cmcm", "property": "dielectric response", "method": {"name": "r²SCAN perturbation theory, at 0 K", "program": "dft", "known_error": "In our tests against measurements, in r²SCAN, electronic permittivities of main-group and closed-shell compounds were typically 4% too high (65 crystals), and static ones under 20 were 4% off (85, mostly measured at room temperature)."}, "notes": ["The indices and the reflectance, at normal incidence, hold well below the gap and above the vibrations, and the polarisability is by Clausius and Mossotti's relation. A single permittivity is a mean over directions, and the single index and the reflectance follow from the mean electronic permittivity. The principal indices are listed lowest first, and the birefringence is their spread.", "Tensors have x along a and y in the plane of a and b, and a Born tensor is that of the atom at its site's listed position, with a row for each direction of the field. An element's sites are numbered in the structure's order.", "The listed frequencies are harmonic, at Γ and transverse, with each degenerate set given once. Stability away from Γ wasn't calculated.", "The remaining notes are on the crystal's structure and ground state.", "A real form can lie above another if it is made at high pressure or temperature. DFT can also misrank two forms, as r²SCAN puts rutile above anatase, and hcp Co above bcc.", "The gap of a halide in r²SCAN is typically 25 to 35% too narrow, by our tests."], "structure": {"cell": {"a": 6.927, "b": 11.936, "c": 7.083}, "sites": [["Al", "4a", 0, 0, 0], ["Al", "8d", 0.25, 0.25, 0], ["F", "4c", 0, 0.0274, 0.25], ["F", "8f", 0, 0.2861, 0.0355], ["F", "8g", 0.2223, 0.7269, 0.25], ["F", "16h", 0.1841, 0.1051, 0.5313]], "relaxed_in": "r²SCAN", "starting_structure": "a measured one from the Crystallography Open Database"}, "values": {"static_permittivity": 4.18, "electronic_permittivity": 1.8, "ionic_permittivity": 2.38, "refractive_index": 1.34, "principal_refractive_indices": [1.34, 1.34, 1.348], "birefringence": 0.008, "reflectance_below_the_gap": 0.021, "electronic_polarisability_Å3_per_formula_unit": 2.46, "static_permittivity_tensor": [[4.12, 0, 0], [0, 4.09, 0], [0, 0, 4.34]], "electronic_permittivity_tensor": [[1.8, 0, 0], [0, 1.8, 0], [0, 0, 1.82]], "born_charges_e": [{"site": "Al1", "mean": 2.91, "tensor": [[2.58, 0, 0], [0, 3.18, -0.08], [0, 0.09, 2.97]]}, {"site": "Al2", "mean": 2.91, "tensor": [[3.03, 0.27, -0.04], [0.26, 2.72, 0.05], [0.04, -0.07, 2.97]]}, {"site": "F1", "mean": -0.98, "tensor": [[-0.6, 0, 0], [0, -0.78, 0], [0, 0, -1.56]]}, {"site": "F2", "mean": -0.96, "tensor": [[-1.51, 0, 0], [0, -0.67, -0.02], [0, -0.01, -0.71]]}, {"site": "F3", "mean": -0.98, "tensor": [[-0.73, 0.06, 0], [0.06, -0.65, 0], [0, 0, -1.56]]}, {"site": "F4", "mean": -0.96, "tensor": [[-0.89, -0.36, -0.02], [-0.36, -1.3, 0.01], [-0.02, 0.01, -0.7]]}], "infrared_active_frequencies_cm-1": [128, 149, 169, 208, 212, 238, 253, 258, 262, 279, 287, 290, 300, 324, 331, 334, 341, 363, 375, 559, 559, 569, 583, 605, 605, 623, 633, 633, 642, 644, 646, 654, 655], "permittivity_that_each_adds": [0.0, 0.0, 0.0, 0.0, 0.0, 0.0, 0.0, 0.02, 0.0, 0.02, 0.0, 0.0, 0.01, 0.19, 0.28, 0.45, 0.55, 0.05, 0.0, 0.0, 0.0, 0.01, 0.0, 0.13, 0.14, 0.0, 0.03, 0.0, 0.14, 0.11, 0.03, 0.19, 0.0], "other_optical_frequencies_cm-1": [71, 94, 118, 126, 170, 225, 236, 237, 247, 258, 262, 267, 270, 274, 279, 285, 290, 297, 373, 374, 380, 396, 407, 470, 472, 479, 481, 572, 627, 633, 638, 640, 643, 649, 683, 684], "highest_polar_longitudinal_frequency_cm-1": 797}, "measured": ["Measured on AlF3 (triclinic): refractive index 1.38 (at 589 nm).", "Measured on AlF3 (R-3c): refractive index 1.376.", "Measured on AlF3 (R-3c): refractive index 1.38 (average index).", "Measured on AlF3 (R-3c): static permittivity 6."], "ground_state": {"method": "r²SCAN", "program": "dft", "energy_above_hull_meV_per_atom": 8, "magnetic_order": "none"}, "notes_on_the_results": {"notes": ["Of the 2.38 that the ions add to the mean permittivity, 0.55 comes from the vibration at 341 cm⁻¹ (kinetic energy 58% F and 42% Al), 0.45 from that at 334 cm⁻¹ (61% F and 39% Al) and 0.28 from that at 331 cm⁻¹ (58% F and 42% Al). The lowest vibration that adds 0.1 or more is at 324 cm⁻¹ (57% F and 43% Al), and adds 0.19. The polar vibrations' mean frequency, weighted by what each adds and taken over inverse squares, is 387 cm⁻¹.", "The lowest optical vibration's kinetic energy is 100% F, and the highest one's 100% F.", "The structure's symmetry forbids piezoelectricity.", "The remaining notes are on the crystal's structure and ground state.", "The crystal lies 8 meV per atom above another structure of this formula, a measured one (COD 1000467) in space group R-3c."]}, "run_times": {"this_property": ["r²SCAN DFPT Γ-point phonons, permittivity and Born charges with their ground state (24 atoms, 36 k-points, 36-point k-mesh for the density and further k-points of its own for the field's response): 34 s on 16 vCPUs (AMD EPYC)."]}}